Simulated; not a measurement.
{"defect": "O in place of N", "passivant": "H", "place": "0.9 Å into the GaN from interface 1, the Ga face, (0001), of GaN under Al₂O₃", "stack": "Al₂O₃ on GaN(0001)", "series": ["H beside O on the N site of GaN in a stack of Al₂O₃ on GaN(0001), by its depth at interface 1, the Ga face, (0001), of GaN under Al₂O₃"], "model": "The clean cell has 285 atoms and is 11.5 × 11.5 Å in the plane. It repeats 13 Å of GaN and 11 Å of amorphous Al₂O₃, with no vacuum. The cell is a periodic stack of 13 Å of GaN(0001), at its own r²SCAN lattice in the plane, and 11 Å of amorphous Al₂O₃, of about 3.2 g/cm³. The channel's two faces have 14 Ga–O, 12 N–Al, 3 N–H and 1 Ga–H bonds. The film has just enough oxygen to close every shell. The learned potentials NEP89 and PET-MAD melted the film and cooled it over about 110 ps, with restraints that kept the faces' chosen bonds, the layers and a small dipole, and hindered its crystallising. It was chosen from several such quenches for a clean gap and a weak field in the channel, in r²SCAN. r²SCAN made and undid 24 defects in it, to let it settle, and relaxed its atoms and its period. A real interface has many local structures, and this is only one model. The disorder of so small a cell leaves a built-in field of about 0.9 V/nm in the film, in HSE06, which shifts its levels with depth. The Al₂O₃ has partly ordered, following the crystal, with its O in five planes, so it is no true glass, though its band edges are taken as the glass's.", "method": "Plane-wave PAW DFT in our DFT code, with waves that fade out about a cutoff of 510 eV and end at 561, the one k-point (¼, ¼, ¼) and 0.01 eV of Gaussian smearing. The meta-GGA r²SCAN and the screened hybrid HSE06 each relaxed all the atoms, at a fixed lattice. The learned potential PET-MAD, which knows no charge, relaxed 52 starts of the bare defect and 88 with the passivant, and proposed their forms. Rough neutral single points, and then the relaxed states' orbitals, suggested which charges could be stable with the Fermi level between about -0.4 and 4.8 eV on HSE06's scale below. No charge past ±4 was tried, nor past ±2 in a cell that differs from the clean one only by an O atom or an added H. r²SCAN relaxed the likeliest forms, and any that were built by rule, with the charge +1, 0 or −1 when bare and +2, +1 or 0 with the passivant. In each charge that the bare defect or the passivated one held, it also relaxed any new form among the lowest two that another learned potential found from those forms and 32 or more distortions. For the bare and the passivated defect that search had two rounds, whose starts and forms are counted together, repeats included. The second had more and other distortions, and handed up to twice as many forms to r²SCAN. Since the first binding energies suggested that the two cells had settled differently, each was then also started from the other's stable states, with the passivant taken out or put in as ions. HSE06 relaxed the lowest of them, and further starts. Each charge's lowest state was then solved again with a free spin and a search for lower electronic states. A charge counts only if it stays at the defect, and its periodic images are removed by this study's own solution of Komsa and Pasquarello's model for layered dielectrics. The single points are only of the charges that HSE06 holds. So small a cell can't show a shallow level. A layer's band edges are calculated apart, in the same functional on a k-mesh, and lined up by the potential at its inner atoms. They are the bulk material's, and lack a thin layer's confinement, though a monolayer's are those of the lone sheet. A crystal's have r²SCAN's shift from spin–orbit coupling, which nothing else has, and a glass's lie in the tails of its bands. No energy has vibrations or temperature.", "known_errors": "Against 10 measured activation energies of H₂'s reaction with dangling bonds and of the H's loss, with zero-point terms, HSE06 was 0.35 eV off on average (16% of their size). That missed our marks, but beat predicting no change between like cases. The others' mean misses were: HISS 0.36 eV (17%), r²SCAN 0.39 eV (18%). At the Si and Ge of a channel, its barriers counted from H₂ in the gas were on average 0.33 eV too low (21%), and its energies to free an H atom 0.48 eV too high (18%). Some of the measured barriers count from H₂ dissolved in the oxide, which could move that first error by 0.1 eV (6%) either way. Those are all in Si, SiGe, SiC or SiO₂, and no other material's, passivant's or step's energy was checked. r²SCAN's anharmonic X–H stretches were on average 2.6% from 12 measured ones, some of them on free surfaces. That failed our check, as it did no better between like cases than predicting no change. Against 10 measured levels of dangling bonds at Si and SiC under SiO₂, HSE06 was 0.58 eV off on average (28% of the gap). That failed our check, as it did no better between like cases than predicting no change. On Si its +1/0 levels were on average 0.31 eV too low (28%), and its 0/−1 levels 0.13 eV too high (12%). On SiC those of a C adatom over a second-layer C, which may not be the measured centre, were 2.01 eV too high (62%). On the hollow site, which was tried afterwards, its +1/0 level was 0.43 eV too low (13%), and its 0/−1 level 0.92 eV too high (28%). Against 46 measured levels of main-group defects in bulk crystals, placed in the middle of such stacks' channels, HSE06 gave a value for 43, and was 0.13 eV off on average (7% of the gap). That missed our marks, but beat predicting no change between like cases. Against 24 measured levels of transition metals placed likewise, HSE06 was 0.18 eV off on average (13% of the gap). That passed our check. Against 9 measured levels in insulators, which are less surely assigned, HSE06 gave a value for 7, and was 0.54 eV off on average (8% of the insulator's calculated gap), mostly too low. That missed our marks, but beat predicting no change between like cases. Against 36 measured valence offsets at insulators, HSE06 was 0.73 eV off on average (36% of their size), mostly too low. That missed our marks, but beat predicting no change between like cases. HSE06's isotropic hyperfine couplings were a median of 22% from 9 measured ones. That missed our marks, but beat predicting no change between like cases. This stack's HSE06 barrier for holes from GaN into amorphous Al₂O₃, at its (0001) face, is 0.65 eV (60%) under the median of 5 laboratories' measurements, which span 1.4 eV. This stack's HSE06 barrier for holes from GaN into amorphous Al₂O₃, at its (000-1) face, is 0.56 eV (28%) under one laboratory's measurement. This stack's HSE06 barrier for electrons from GaN into amorphous Al₂O₃, at its (0001) face, is 0.40 eV (18%) under one laboratory's measurement. A 4×4 k-mesh moved r²SCAN's formation energies of seven defects by up to 0.03 eV (about 1%) in a stack on Si that is 12 Å wide, and a Si vacancy's by 0.18 eV (about 5%) in one of 11 Å. The search for forms had one round unless the method says two, and it can miss a lower one, above all in a glass. After one round, a harder search put some charge over 0.1 eV lower in r²SCAN in 18 of 70 random defects, by 0.55 eV on average (19% of those formation energies) and up to 1.3. After two, a third round did so in 8 of 50 others, by 0.47 eV on average (23% of those formation energies) and up to 1.0. A state with fewer than two unpaired electrons had our DFT code's light search for lower electronic states, and its standard one lowered none of 180 such states. In 139 defects, VASP's r²SCAN levels on the same structures differed by 0.02 eV on average (0.8% of the first layer's HSE06 gap). In 73 cases drawn at random, a wider search from another seed found a passivated form over 0.1 eV lower in r²SCAN for 21, by up to 3.44 eV (74% of its binding energy). In 69 cases, VASP's r²SCAN binding energy on the same structures differed by 0.03 eV on average (0.5%).", "notes": ["The lone interstitial: In HSE06's charge +1 it brings the new bonds N14–Ga59 and N74–H286. In HSE06's charge −1 it brings the new bonds Ga46–H286, Ga48–H286 and Ga58–H286.", "Bare: At a level outside the gap of GaN, one of the two charges would in time give its carrier to those bands. It stays at the defect here, since this thin cell's gap is wider or its own atoms hold it."], "conventions": "Edges, levels and orbitals count from each functional's own valence edge of GaN, where that layer comes nearest to the bare defect, though a lone interstitial inside that layer counts from the edge at its own place. A built-in field makes that edge vary with depth, which moves any energy that changes the charge. A binding energy is what it takes to remove the passivant, and a reaction energy is negative where passivation gives energy off. An energy at an edge or at mid-gap has the Fermi level there in GaN, and each defect in its lowest held charge. Atoms keep their numbers in the clean stack, added ones follow those, and z runs across the layers. Each near atom is at its periodic image nearest the defect, so a bond may cross the cell's edge. An IAO charge is an atom's charge in our DFT code's intrinsic atomic orbitals.", "band_edges_eV": {"HSE06": {"GaN": {"valence": 0.0, "conduction": 3.21}, "amorphous Al₂O₃": {"valence": -0.42, "conduction": 5.02}}, "HISS": {"GaN": {"valence": 0.0, "conduction": 4.06}, "amorphous Al₂O₃": {"valence": -0.66, "conduction": 5.85}}, "TASK": {"GaN": {"valence": 0.0, "conduction": 3.11}, "amorphous Al₂O₃": {"valence": -0.26, "conduction": 5.85}}, "r²SCAN": {"GaN": {"valence": 0.0, "conduction": 2.36}, "amorphous Al₂O₃": {"valence": -0.15, "conduction": 4.23}}, "G₀W₀ from HSE06, in the bulk crystal, on HSE06's scale, with no like correction to the defect's levels": {"known_error": "G₀W₀'s edges aren't shown to be better than the hybrids'. It has no vertex terms or vibrations, its gap of Si is 1.41 eV, or 26% over the 1.12 measured at room temperature, and a start from r²SCAN made seven crystals' gaps 6 to 15% narrower.", "GaN": {"valence": -0.8, "conduction": 3.11}}}, "binding_energy_eV": {"against a free H atom": {"with both in charge 0": {"HSE06": 2.34, "HISS": 2.44, "r²SCAN": 2.41}, "at the valence edge": {"HSE06": 3.88, "HISS": 4.24, "r²SCAN": 3.35}, "at mid-gap": {"HSE06": 2.27, "HISS": 2.21, "r²SCAN": 2.17}, "at the conduction edge": {"HSE06": 1.86, "HISS": 1.78, "r²SCAN": 1.7}}, "against interstitial H, as found at one place 5.1 Å into the GaN": {"at the conduction edge, where HSE06 gives that the charge −1": {"HSE06": 1.33, "r²SCAN": 1.32}}}, "reaction_energy_at_mid-gap_eV": {"exchanging atoms with H₂ molecules": {"HSE06": -0.01, "HISS": 0.05, "r²SCAN": 0.17}}, "effect on the gap of GaN": {"bare, it has the charge +1 across the gap, as a fixed charge or an ionised donor; with the passivant, it has a deep level in the gap": ["HSE06", "r²SCAN"], "bare, it has a deep level in the gap; with the passivant, it has a deep level in the gap": ["HISS", "TASK"]}, "lowest_held_charges_as_the_Fermi_level_rises_through_that_gap": {"bare": {"HSE06": ["+1"], "HISS": ["+1", "−1"], "TASK": ["+1", "−1"], "r²SCAN": ["+1"]}, "passivated": {"HSE06": ["+2", "0"], "HISS": ["+2", "0"], "TASK": ["+2", "0"], "r²SCAN": ["+2", "0"]}}, "charge_transition_levels_eV": {"bare": {"+1/0, which are never the lowest together in HSE06": {"HSE06": 3.69, "HISS": 4.23, "TASK": 3.6, "r²SCAN": 3.08}, "+1/−1": {"HSE06": 3.24, "HISS": 3.82, "TASK": 2.92, "r²SCAN": 2.63}, "0/−1, which are never the lowest together in HSE06": {"HSE06": 2.8, "HISS": 3.4, "TASK": 2.25, "r²SCAN": 2.19}}, "passivated": {"+2/0": {"HSE06": 2.61, "HISS": 3.02, "TASK": 2.27, "r²SCAN": 2.01}}}, "agreement_of_the_functionals": {"spread_of_the_binding_energy_at_mid-gap": "0.10 eV, or 4% of HSE06's binding energy", "all_give_the_reaction_with_the_elements_one_sign": false}, "bare_at_mid-gap_in_HSE06": [{"charge": "+1", "net_spin_moment_mu_B": 0, "atoms": [{"atom": "O286", "bonds_angstrom": {"Ga138": 1.982, "Ga142": 2.034, "Ga139": 2.036, "Ga109": 2.106}, "bond_angles_degrees": [103.5, 105.4, 109.5, 110.1, 111.4, 116.5], "iao_charge": -0.7}], "new_bonds_angstrom": {"Ga109–O286": 2.11, "Ga138–O286": 1.98, "Ga139–O286": 2.04, "Ga142–O286": 2.03}, "largest_move_of_a_host_atom_angstrom": {"within 5 Å": 0.12, "beyond": 0.07}, "included_correction_for_periodic_images_eV": 0.11}], "passivated_in_HSE06": [{"charge": "+2", "net_spin_moment_mu_B": 0, "atoms": [{"atom": "O286", "bonds_angstrom": {"Ga142": 1.975, "Ga138": 1.985, "Ga139": 2.041, "Ga109": 2.147}, "bond_angles_degrees": [103.2, 103.7, 109.5, 109.7, 112.7, 117.2], "iao_charge": -0.7}, {"atom": "H287", "bonds_angstrom": {"O157": 0.969}, "iao_charge": 0.41}], "new_bonds_angstrom": {"Ga109–O286": 2.15, "Ga138–O286": 1.98, "Ga139–O286": 2.04, "Ga142–O286": 1.97, "O155–Al213": 2.11, "O157–H287": 0.97, "Al214–O238": 1.98}, "largest_move_of_a_host_atom_angstrom": {"within 5 Å": 0.4, "beyond": 0.27}, "included_correction_for_periodic_images_eV": 0.43, "near_atoms_angstrom": {"O286": [0.09, 0.14, -0.18], "Ga138": [-0.4, -1.73, 0.27], "Ga139": [-1.33, 1.41, 0.55], "Ga142": [1.93, 0.72, 0.26], "Ga109": [0.07, 0.17, -2.32], "O153": [-0.45, -1.84, 2.1], "O154": [-1.3, 0.95, 2.39], "N123": [1.01, -2.88, -0.26], "N133": [-2.2, -2.13, -0.19], "O157": [2.13, 0.58, 2.18], "N134": [-3.0, 0.86, -0.21], "H287": [1.45, 1.08, 2.66], "N93": [-0.39, -1.62, -2.78], "Al276": [-0.77, -0.53, 3.24], "N94": [-1.26, 1.43, -2.8], "N97": [1.83, 0.7, -2.83], "Ga118": [-2.19, -2.14, -2.18], "Ga108": [0.98, -2.9, -2.23], "O206": [0.82, -0.63, 4.05]}}, {"charge": "0", "net_spin_moment_mu_B": 0, "atoms": [{"atom": "O286", "bonds_angstrom": {"Ga142": 1.91, "Ga139": 1.954, "Ga138": 1.979}, "bond_angles_degrees": [109.2, 117.5, 117.6], "iao_charge": -0.75}, {"atom": "H287", "bonds_angstrom": {"Ga109": 1.549, "Ga138": 1.928}, "bond_angles_degrees": [141.0], "iao_charge": -0.15}], "new_bonds_angstrom": {"Ga109–H287": 1.55, "Ga138–O286": 1.98, "Ga138–H287": 1.93, "Ga139–O286": 1.95, "Ga142–O286": 1.91, "Al178–O217": 2.18}, "largest_move_of_a_host_atom_angstrom": {"within 5 Å": 0.29, "beyond": 0.25}, "included_correction_for_periodic_images_eV": 0.0}], "hydrogen's_vibrations_in_r²SCAN": {"charge": "+2", "stretches_with_only_that_bond's_atoms_moving_per_cm": [{"bond": "O157–H287", "length_angstrom": 0.973, "with_H": {"harmonic": 3633, "anharmonic_fundamental": 3452}, "with_D": {"harmonic": 2645, "anharmonic_fundamental": 2548}}], "harmonic_modes_of_its_H_with_all_other_atoms_held_per_cm": [791, 949, 3527], "their_zero_point_energy_eV": {"H": 0.327, "D": 0.231}}, "higher_forms_with_the_passivant": {"charge +2": {"r²SCAN": [{"eV_higher": 0.36, "net_spin_moment_mu_B": 0, "new_bonds_angstrom": {"Ga109–O286": 2.12, "Ga138–O286": 1.99, "Ga139–O286": 1.97, "Ga142–O286": 2.05, "O154–H287": 0.99, "O155–Al213": 2.22, "Al178–O217": 2.16}, "broken_bonds_angstrom": {"O154–Al275": 2.59, "Al182–O239": 2.59}}, {"eV_higher": 0.79, "net_spin_moment_mu_B": 0, "new_bonds_angstrom": {"Ga109–O286": 2.15, "Ga138–O286": 1.99, "Ga139–O286": 2.05, "Ga142–O286": 1.95, "O155–Al213": 2.13, "O157–H287": 0.98, "Al214–O238": 1.93}}, {"eV_higher": 0.86, "net_spin_moment_mu_B": 0, "new_bonds_angstrom": {"Ga109–O286": 2.15, "Ga138–O286": 1.94, "Ga139–O286": 2.04, "Ga142–O286": 2.04, "O153–H287": 0.97, "O217–Al276": 1.99}}, {"eV_higher": 1.05, "net_spin_moment_mu_B": 0, "new_bonds_angstrom": {"Ga109–O286": 2.11, "N125–H287": 1.02, "Ga138–O286": 1.99, "Ga139–O286": 2.03, "Ga142–O286": 2.05}, "broken_bonds_angstrom": {"Ga110–N125": 2.92}}, {"eV_higher": 1.15, "net_spin_moment_mu_B": 0, "new_bonds_angstrom": {"Ga109–O286": 2.13, "N125–H287": 1.01, "Ga136–H287": 1.93, "Ga138–O286": 1.97, "Ga139–O286": 1.98, "Ga142–O286": 2.04}, "broken_bonds_angstrom": {"N125–Ga136": 2.85}}, {"eV_higher": 1.21, "net_spin_moment_mu_B": 0, "new_bonds_angstrom": {"Ga109–O286": 2.15, "N125–H287": 1.03, "Ga138–O286": 1.97, "Ga139–O286": 2.04, "Ga142–O286": 2.05}, "broken_bonds_angstrom": {"N125–Ga136": 2.4}}, {"eV_higher": 1.3, "net_spin_moment_mu_B": 0, "new_bonds_angstrom": {"Ga109–O286": 2.14, "N129–H287": 1.03, "Ga138–O286": 1.97, "Ga139–O286": 2.05, "Ga142–O286": 2.02}, "broken_bonds_angstrom": {"N129–Ga147": 2.47}}, {"eV_higher": 1.57, "net_spin_moment_mu_B": 0, "new_bonds_angstrom": {"N98–H287": 1.03, "Ga109–O286": 2.08, "Ga138–O286": 1.99, "Ga139–O286": 2.05, "Ga142–O286": 2.03}}]}, "charge 0": {"r²SCAN": [{"eV_higher": 0.79, "net_spin_moment_mu_B": 0, "new_bonds_angstrom": {"Ga109–Ga138": 2.67, "Ga139–O286": 1.91, "Ga142–O286": 1.89, "O154–H287": 1.01, "O155–Al228": 2.22, "Al174–O177": 2.24, "Al178–O217": 1.98, "Al276–O286": 1.95}, "broken_bonds_angstrom": {"O177–Al200": 2.84, "Al182–O239": 2.58}}, {"eV_higher": 0.88, "net_spin_moment_mu_B": 0, "new_bonds_angstrom": {"Ga109–Ga138": 2.74, "Ga138–O286": 2.1, "Ga139–O286": 1.96, "Ga142–O286": 1.89, "O155–Al228": 2.25, "O157–H287": 0.97, "Al178–O217": 2.08, "O212–Al228": 2.11, "Al276–O286": 2.13}, "broken_bonds_angstrom": {"O177–Al200": 2.7}}, {"eV_higher": 1.12, "net_spin_moment_mu_B": 0, "new_bonds_angstrom": {"Ga109–Ga138": 2.47, "Ga138–O286": 2.03, "Ga139–O286": 2.01, "Ga142–O286": 1.93, "O153–H287": 0.97, "Al174–O177": 2.28, "Al178–O217": 2.02, "Al276–O286": 2.06}, "broken_bonds_angstrom": {"O177–Al200": 2.79}}, {"eV_higher": 1.59, "net_spin_moment_mu_B": 0, "new_bonds_angstrom": {"Ga109–Ga138": 2.65, "Ga138–O286": 2.08, "Ga139–O286": 1.99, "Ga142–O286": 1.91, "O155–Al213": 2.09, "Al174–O177": 2.12, "Al178–O217": 2.01, "O206–H287": 0.99, "O212–Al228": 2.07, "Al276–O286": 2.01}, "broken_bonds_angstrom": {"O177–Al200": 2.8, "Al182–O239": 2.65, "Al196–O234": 2.43}}]}}, "charges_tried_and_not_held_with_the_passivant": {"HSE06": {"+1": "an electron lay in the stack's own empty states, wholly or in part"}, "r²SCAN": {"+1": "an electron lay in the stack's own empty states, wholly or in part"}}, "run_times": ["r²SCAN relaxation in our DFT code, 37 runs (285 to 286 atoms): 75 to 786 s each on 16 vCPUs (AMD EPYC, AMD EPYC 9755, AMD EPYC 9R45, Intel Xeon, Intel Xeon 6975P-C).", "search of the defect's forms with the learned potential PET-MAD, 6 runs (285 to 286 atoms): 226 to 582 s each on 16 vCPUs (AMD EPYC, Intel Xeon).", "r²SCAN single point with a search for lower states in our DFT code, 5 runs (285 to 286 atoms): 141 to 457 s each on 16 vCPUs (AMD EPYC, AMD EPYC 9755, Intel Xeon).", "r²SCAN rough single points on the proposed forms in our DFT code, 17 runs (285 to 286 atoms): 109 to 548 s each on 16 vCPUs (AMD EPYC, AMD EPYC 9755, Intel Xeon, Intel Xeon 6975P-C).", "relaxations with a learned potential, and not DFT, 13 runs (285 to 286 atoms): 6 to 17 s each on one shared H100.", "HSE06 relaxation in our DFT code, 7 runs (285 to 286 atoms): 310 to 1,838 s each on 16 vCPUs (AMD EPYC, Intel Xeon).", "HSE06 single point with a search for lower states in our DFT code, 4 runs (285 to 286 atoms): 611 to 1,440 s each on 32 vCPUs (AMD EPYC, Intel Xeon).", "HSE06 relaxation in our DFT code, 4 runs (285 to 286 atoms): 382 to 1,158 s each on 32 vCPUs (AMD EPYC, Intel Xeon).", "HSE06 single point with a search for lower states in our DFT code, 6 runs (285 to 286 atoms): 40 to 57 s each on one H100.", "r²SCAN relaxation in our DFT code, 31 runs (285 to 286 atoms): 12 to 29 s each on one H100.", "r²SCAN single point with a search for lower states in our DFT code, 5 runs (285 to 286 atoms): 13 to 18 s each on one H100.", "HSE06 relaxation in our DFT code, 6 runs (285 to 286 atoms): 16 to 32 s each on one H100.", "HISS single point with a search for lower states in our DFT code, 3 runs (285 atoms): 607 to 1,945 s each on 32 vCPUs (AMD EPYC, Intel Xeon).", "HISS single point with a search for lower states in our DFT code, 3 runs (285 to 286 atoms): 54 to 64 s each on one H100.", "TASK single point with a search for lower states in our DFT code, 3 runs (285 atoms): 132 to 1,291 s each on 16 vCPUs (AMD EPYC, Intel Xeon).", "TASK single point with a search for lower states in our DFT code, 3 runs (285 to 286 atoms): 13 to 17 s each on one H100.", "r²SCAN displacements of hydrogen in our DFT code (286 atoms): 797 s on 16 vCPUs (AMD EPYC 9755)."]}